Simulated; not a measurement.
{"formula": "In2S3", "space_group": "I4_1md", "property": "effective masses", "method": {"name": "r²SCAN+rVV10 without spin–orbit coupling or phonons, as the bare bands' conductivity masses, averaged over each edge's carriers at 300 K", "program": "The DFT code and BoltzTraP2 26.3.1", "known_error": "In our tests against HSE06 with spin–orbit coupling, r²SCAN's mean masses were 8% off for the electrons of 12 semiconductors and 13% off for the holes of nine, which were mostly too light."}, "notes": ["A carrier's mass is the harmonic mean over directions.", "The distance to the next band is the least at one k-point, among the states within 0.1 eV of the edge.", "Spin–orbit coupling splits a degenerate valence top, and can make the holes' density-of-states mass lighter.", "The remaining notes are on the crystal's structure and ground state.", "The gap in r²SCAN+rVV10 is typically 20 to 30% too narrow, by our tests."], "structure": {"cell": {"a": 7.224, "c": 11.431}, "sites": [["In", "8b", 0, 0.2365, 0], ["S", "4a", 0, 0, 0.621], ["S", "8b", 0, 0.2473, 0.216]], "relaxed_in": "r²SCAN+rVV10", "starting_structure": "a calculated one from the Alexandria database"}, "values": {"electron_mass_mₑ": 0.31, "electron_masses_by_direction_mₑ": {"in the ab plane": 0.31, "along c": 0.32}, "electron_density_of_states_mass_mₑ": 0.3, "effective_density_of_conduction_states_at_300_K_per_cm3": 4.2e+18, "conduction_bottom_at": "Γ", "distance_to_the_next_conduction_band_eV": 1.06, "hole_mass_mₑ": 1.6, "hole_masses_by_direction_mₑ": {"in the ab plane": 1.2, "along c": 4.4}, "hole_density_of_states_mass_mₑ": 3.0, "effective_density_of_valence_states_at_300_K_per_cm3": 1.3e+20, "valence_top_at": "Γ", "distance_to_the_next_valence_band_eV": 0.0}, "ground_state": {"method": "r²SCAN+rVV10", "program": "dft", "energy_above_hull_meV_per_atom": 108, "magnetic_order": "none"}, "notes_on_the_results": {"notes": ["Two bands meet at the valence top, to within 5 meV.", "The remaining notes are on the crystal's structure and ground state.", "The crystal lies 108 meV per atom above another structure of this formula, a measured one (COD 4000813) in space group I4_1/amd."]}, "run_times": {"this_property": ["r²SCAN+rVV10 single point with band energies, 2 runs (10 atoms, 32 k-points): 8 s (bands at 1 k-point) and 14 s (bands at 27 k-points) on 4 vCPUs (AMD EPYC).", "r²SCAN+rVV10 single point with band energies, 5 runs (10 atoms, 32 k-points): from 10 s (bands at 72 k-points) to 19 s (bands at 320 k-points) on 16 vCPUs (AMD EPYC), summing to 72 s.", "BoltzTraP2, band interpolation and Boltzmann transport (10 atoms, 4 bands, 412 irreducible k-points): 14 s on 4 vCPUs (AMD EPYC).", "Together these used 22 vCPU-minutes."]}}